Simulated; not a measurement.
{"formula": "Ga3Al2P3S3", "space_group": "Pmm2", "property": "point defect", "of": {"defect": "S vacancy", "site": ["S", "1b", 0, 0.5, 0.2175]}, "method": {"name": "DD-RSH-CAM supercell at one k-point, with the atoms held where r²SCAN left them after a search in PBEsol, and corrected for its size", "program": "VASP 6.6.1, with our DFT code for the band gap and the permittivities, and pydefect 0.10.1 for the correction", "known_error": "Seven anion vacancies' levels were 0.2 eV from measured ones on average."}, "notes": ["The remaining notes are on the crystal's structure and ground state.", "The gap in r²SCAN is typically 20 to 30% too narrow, by our tests."], "caution": "Some of these results are doubtful; see the notes after them.", "values": {"stable_charges": null, "transition_levels": null}, "structure": {"cell": {"a": 3.784, "b": 11.364, "c": 5.423}, "sites": [["Ga", "1a", 0, 0, 0], ["Ga", "2h", 0.5, 0.1678, 0.492], ["Al", "2g", 0, 0.344, 0.9824], ["P", "1c", 0.5, 0, 0.7445], ["P", "2g", 0, 0.1737, 0.2393], ["S", "1b", 0, 0.5, 0.2175], ["S", "2h", 0.5, 0.3362, 0.7348]], "relaxed_in": "r²SCAN", "starting_structure": "a calculated one, made by putting other elements into a structure from the Materials Project or the Crystallography Open Database and relaxing it with the learned potential PET-OMat"}, "ground_state": {"method": "r²SCAN", "program": "our DFT code", "energy_above_hull_meV_per_atom": 37, "magnetic_order": "none"}, "notes_on_the_results": {"notes": ["Charges from +2 to −2 were calculated, in a supercell of 66 atoms whose images lie 10.8 Å apart. There, at one mean-value k-point, away from Γ, VASP relaxed 14 defect structures with PBEsol, and then, with r²SCAN, the best at each charge that the defect held. A relaxation stops, often at its first step in the second functional, once it is predicted to gain under 4 meV more in the first or 8 meV in the second, and that gain is counted. One that runs out of steps may have up to 50 meV left. The size correction (after Kumagai and Oba) uses a static permittivity of 8.6 to 10.1 by axis. Of two sites it is on the one that is lowest at a charge of +2, by 0.47 eV in PBEsol. Its other charges were started only there, and on another site its levels may differ.", "VASP then ran DD-RSH-CAM on five of the defect's structures and on the perfect cell, with the atoms held. Those are the states that were stable in r²SCAN or might become so, and the hybrid hasn't tested any other charge. The valence-band top is the perfect cell's highest level, moved by r²SCAN's step from its k-point to the true top, and the gap of 3.0 eV is DD-RSH-CAM's by our DFT code. DD-RSH-CAM's share of exact exchange falls from 100% at short range to 15% at long range, which is the inverse of the crystal's electronic permittivity, and is half way between at 0.4 Å.", "Its levels in DD-RSH-CAM aren't settled, since at a charge of −1 a carrier has a wide orbital, which in so small a cell gains up to 0.2 eV too much by exchange with itself.", "Counting from the valence-band top, the study from r²SCAN's energies, in HSE06's gap of 2.7 eV, has (+2/0) at 0.50 eV. That puts (+2/0) 2.17 eV below HSE06's conduction-band bottom.", "These further numbers aren't settled. By DD-RSH-CAM's own states, at +2, +1, 0, −1 and −2, (+2/0) lies 0.80 eV above the valence-band top, and (0/−1) lies 0.06 eV below the conduction-band bottom. The energy of so spread an electron depends on the cell. At its one k-point, the perfect crystal's lowest empty level lies 0.48 eV above the conduction-band bottom, and the electron gains up to 0.25 eV by exchange with itself."]}, "run_times": {"this_property": ["Our DFT code, r²SCAN DFPT permittivity and Born charges with their ground state (11 atoms, 64 k-points, further k-points of its own for the field's response): 27 s on 16 vCPUs (Intel Xeon).", "Our DFT code, RPA@r²SCAN dielectric matrix at one q-point with its ground state (11 atoms, 4 k-points, 973 empty bands, 150 eV screening cutoff): 53 s on 16 vCPUs (Intel Xeon).", "Our DFT code, DD-RSH-CAM single point (11 atoms, 36 k-points): 55 s on 16 vCPUs (Intel Xeon).", "Our DFT code, DD-RSH-CAM's screened stand-in single point with band energies (11 atoms, 36 k-points, bands at 4 k-points): 79 s on 16 vCPUs (Intel Xeon).", "Our DFT code, r²SCAN single point (11 atoms, 40 k-points): 10 s on 4 vCPUs (Intel Xeon).", "Our DFT code, HSE06 single point with band energies (11 atoms, 36 k-points, bands at 4 k-points): 73 s on 16 vCPUs (Intel Xeon).", "Our DFT code, r²SCAN single point with band energies (11 atoms, 96 k-points, bands at 4 k-points): 18 s on 4 vCPUs (Intel Xeon).", "Our DFT code, r²SCAN DFPT Γ-point phonons, permittivity and Born charges with their ground state (11 atoms, 64 k-points, further k-points of its own for the field's response): 59 s on 16 vCPUs (Intel Xeon).", "pydefect, finite-size charge corrections, 22 runs: 2 to 3 s each on 4 vCPUs, summing to 49 s.", "Its runs, timed or not, include those on the perfect crystal, and the semilocal search for the defect's structures."]}}